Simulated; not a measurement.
{"formula": "HfTi2Te", "space_group": "Pnma", "property": "orbital make-up of the electronic states", "method": {"name": "r²SCAN, with Löwdin's projections of the states", "program": "our DFT code", "known_error": "In our tests on 61 crystals, our DFT code and VASP agreed within 0.05 eV on a centre and 1 point on a share nine times in ten, but another choice of orbitals often changes a share by 10 to 60% of itself, and typically moves a centre by 0.1 eV, or by 0.3 for an early metal's d and 0.7 for a metal's p."}, "notes": ["Our DFT code projects the states on free atoms' orbitals, made orthogonal by Löwdin's method, and our own script averages over energy, so counts and shares are approximate.", "A shell's centre is the mean energy of the middle 80% of its filled states, over all its element's atoms, and its marks are the means around their 10% and 90% points. Its count includes its share of the bonds, so a formally empty shell has one too.", "Energies are from the Fermi level, and states are counted down to −17 eV. A shell may have gaps between its marks, so its centre is a mean and needn't be a level. Weight in a distant band can pull a mark far out, and the centre too.", "Densities of states are of both spins, and are converged to about 5%, except beside narrow peaks and in dips. Those at the Fermi level are averaged over about 0.1 eV, so beside a steep edge they take in its tail.", "The rest of the states lies in shells that aren't named, such as most elements' outer s, or in no orbital, as between the atoms. Most metals' empty p shells aren't projected on, so their neighbours' counts and shares take in part of that weight.", "These states are calculated without spin–orbit coupling, which would split Hf 5d and Te 5p."], "caution": "The crystal's structure or ground state is in some doubt; see the notes after the results.", "values": {"filled_shells": {"Hf 5d": {"electrons_per_atom": 3.4, "centre_eV": -2.33, "lower_mark_eV": -7.1, "upper_mark_eV": -0.4}, "Ti 3d": {"electrons_per_atom": 3.0, "centre_eV": -1.32, "lower_mark_eV": -3.8, "upper_mark_eV": -0.3}, "Te 5s": {"electrons_per_atom": 1.6, "centre_eV": -13.61, "lower_mark_eV": -14.2, "upper_mark_eV": -11.2}, "Te 5p": {"electrons_per_atom": 4.3, "centre_eV": -5.52, "lower_mark_eV": -7.0, "upper_mark_eV": -3.4}}, "states_at_the_fermi_level_per_eV_per_atom": 0.8, "mean_states_per_eV_per_atom_in_ranges_from_the_fermi_level": {"−1.5 to 0 eV": 0.9, "−0.3 to 0 eV": 0.81, "0 to 0.3 eV": 0.81, "0 to 1.5 eV": 0.98}, "shares_at_the_fermi_level_percent": {"Ti 3d": 66, "Hf 5d": 25, "Te 5p": 2, "the rest": 6}, "states_at_the_fermi_level_per_eV_per_atom_of_its_element": {"Hf 5d": 0.8, "Ti 3d": 1.06, "Te 5s": 0.013, "Te 5p": 0.063}}, "structure": {"cell": {"a": 7.066, "b": 3.79, "c": 11.734}, "sites": [["Hf", "4c", 0.2376, 0.25, 0.1776], ["Ti", "4c", 0.3255, 0.25, 0.4881], ["Ti", "4c", 0.4604, 0.25, 0.9157], ["Te", "4c", 0.0759, 0.25, 0.8247]], "relaxed_in": "r²SCAN", "starting_structure": "a calculated one from the Alexandria database"}, "ground_state": {"method": "r²SCAN", "program": "our DFT code", "energy_above_hull_meV_per_atom": 40, "magnetic_order": "ferrimagnetic", "kind_of_order_is_decided_in_this_method": false}, "notes_on_the_results": {"notes": ["Within 1.5 eV of the Fermi level the density of states, per eV and atom and averaged over about 0.1 eV, is highest (1.31) at −1.05 eV. It stays above half of that from −2.28 to −0.83 eV, which reaches beyond those 1.5 eV. Within 1.5 eV of the Fermi level it is lowest (0.63) at −0.80 eV.", "The remaining notes are on the crystal's structure and ground state.", "DFT often gives a metal weak moments that the real one lacks, so this one's may not be real."]}, "run_times": {"this_property": ["Our DFT code, r²SCAN single point with density of states (16 atoms, 135 k-points, 1,020-point k-mesh for the density of states, spin-polarised): 5.2 min on 16 vCPUs (Intel Xeon)."]}}